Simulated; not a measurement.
{"formula": "IrBrCl3", "space_group": "Cc", "property": "magnetic ground state among collinear orders", "method": {"name": "r²SCAN+rVV10", "program": "The DFT code, and the DFT code for spin–orbit coupling, in r²SCAN's locally collinear form", "known_error": "On oxides and halides that come out as metals without a U in our tests, it told rightly whether a magnet has a net moment or is an antiferromagnet in 25 of 44, and gave moments to 32 of 38 that have no magnetic order. Its competing phases and elements may have used any of our builds. Put on one zero, their energies agreed within 0.13 meV per atom in nine of ten, but about one magnetic run in fifty ended in another state."}, "notes": ["The moments are spins alone, and a site's is that within a sphere whose radius is about 0.4 of its atom's shortest bond. That holds only a third to three quarters of a 4d or 5d ion's spin.", "A label such as Cl2 counts that element's sites, in the structure's order.", "The values with spin–orbit coupling rest on a further run, with no atom moved and the spins started along c. All the others leave it out.", "The ground state's two gaps alone don't show whether spin–orbit coupling has inverted the bands.", "Without a U, r²SCAN+rVV10 can turn an insulating oxide or halide with moments into a metal.", "The magnetic orders were compared without spin–orbit coupling, which is strong on Ir, and can change which is lowest.", "r²SCAN+rVV10 can give a metal moments that are too large, or that the real one lacks, and can choose the wrong order."], "caution": "Some of these results are doubtful; see the notes after them.", "values": {"magnetic_order": "antiferromagnetic", "net_moment_μB_per_formula_unit": 0.0, "site_moments_μB": {"Ir": [0.34, -0.34], "Br": [0.17, -0.17], "Cl2": [0.11, -0.11]}, "with_spin_orbit": {"sizes_of_spin_moments_μB": {"Ir": 0.21, "Br": 0.1}}, "without_it_on_the_same_k_points": {"sizes_of_spin_moments_μB": {"Ir": 0.35, "Br": 0.17}}, "list_of_orders": [{"order": "the ground state's order (spins opposed in half of the Ir–Ir pairs at 3.52 Å and none at 5.95 Å)", "energy_meV_per_magnetic_atom": -3.6}, {"order": "parallel spins", "energy_meV_per_magnetic_atom": 0}, {"order": "spins opposed in all of the Ir–Ir pairs at 3.52 Å and none at 5.95 Å", "energy_meV_per_magnetic_atom": 1.7}, {"order": "spins opposed in none of the Ir–Ir pairs at 3.52 Å and half at 5.95 Å", "energy_meV_per_magnetic_atom": 2.5}]}, "structure": {"cell": {"a": 6.915, "b": 13.905, "c": 6.028, "beta": 124.92}, "sites": [["Ir", "4a", 0, 0.0655, 0], ["Br", "4a", 0.2545, 0.1839, 0.0082], ["Cl", "4a", 0.2228, 0.06, 0.475], ["Cl", "4a", 0.2559, 0.3227, 0.4877], ["Cl", "4a", 0.2733, 0.4411, 0.0242]], "relaxed_in": "r²SCAN+rVV10", "starting_structure": "a calculated one from the Alexandria database"}, "ground_state": {"method": "r²SCAN+rVV10", "program": "The DFT code, and the DFT code for spin–orbit coupling, in r²SCAN's locally collinear form", "energy_above_hull_meV_per_atom": 57}, "notes_on_the_results": {"notes": ["By their coarse meshes of k-points, the list's energies can be several meV off.", "Spins are opposed in half of the Ir–Ir pairs at 3.52 Å. The spins form (1 1 −1) layers 1.9 to 3.3 Å apart, two up and two down.", "This is the lowest state found from 16 collinear starts. The list's distances and energies, per Ir, are from rougher runs with fewer k-points, on the structure relaxed from parallel spins. With the two compared states relaxed and with the full k-points, this state lies 4.3 meV per Ir below parallel spins. The list leaves out further states, from +3.7 up.", "The run with the coupling has a gap of 0.08 eV, and the ground state has none without it, where one under 0.05 eV counts as none. With the coupling, single spins ended up to 39° from their starting order and axis, so its changes include that.", "With spin–orbit coupling, Ir's spin density can point many ways within each atom, and r²SCAN has no unique form for that. The run with it takes the locally collinear form, which follows the spin's direction at each point. The gap and Ir's spin can depend strongly on that choice, and on the code. The projected form, which is the DFT code's default and takes only the spin along one axis, tends to give narrower gaps, and the multicollinear form wider ones. None is known to be the most accurate.", "The integral of the spin density's size, whatever its direction, is 0.87 μB per formula unit with the coupling and 0.92 without it."]}}